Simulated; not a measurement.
{"material": "amorphous SiO₂/largely crystalline HfO₂ with an oxide layer of 50% Be and 50% P, at 3.6×10¹⁴ cations/cm²", "family": "thinner and thicker dipole layers between amorphous silica and largely crystalline hafnia", "design": {"dopant": "P", "codopant": "Be", "share": 50, "cations": 4}, "added_cations_1e14_per_cm2": {"Be": 1.81, "P": 1.81}, "method": "Learned potentials made this structure. NEP89 quenched the two films, and PET-MAD relaxed them, and then, with every mass set to 25 u, melted the middle of the stack at 5000 K, held it at 3200 K for 4.5 ps, cooled it to 1400 K in 9 ps and then to 100 K, and relaxed it. r²SCAN at 500 eV (PAW, Γ point, dipole correction) then relaxed it for up to 12 steps, towards 0.12 eV/Å. Atoms tagged 0 stayed where the potentials put them, and those tagged 2 moved as one body. The undoped stacks' and crystalline oxides' values were calculated beforehand in the DFT code, with the same PAW files. A threshold shift is the vacuum step of a blank, which is the same stack with a layer of HfO₂, less this stack's. In trials with P alone, at eight cations a cell, no chain of bonds joined the silica to the hafnia in 3 of 16 cells. The shift of such a cell is that of two separate faces with the oxide between them, and not of a bonded gate stack. The blank's layer has as many cations as this one. What HSE06 adds to the blank is taken from a blank with eight. No cell was tested for whether bonds still join the silica to the hafnia.", "check_against_measurements": "At this dose the method failed its check. With La, Al and Y, mean shifts from the blank were 0.165 V off, where predicting no shift gives 0.166, though the three came out in the measured order. From the stack with no layer, which wasn't the check's zero, they were 0.05 V off. The measured values were interpolated or scaled from other doses, and the other elements and quantities are unchecked at this one. No measured shift was compared for Be. No measured shift was compared for P.", "limits": "There is no silicon channel, gate metal or fixed charge, and the layer was put at the interface by hand. The potentials have no explicit long-range electrostatics. PET-MAD's energies favour large dipoles more than r²SCAN's do, so it probably exaggerates differences between layers. The slab's free faces can set its gap. The melt's height is fixed by an assumed volume for each oxide, which the added thickness mostly repeats.", "note": "This is one small glass. Its step scatters from glass to glass by 0.6 to 1.2 V, depending on the layer, so only the mean of many is a prediction. A state's shares are as the DFT code divides it among the atoms, and another division would give other shares.", "zero_of_the_shifts": "The blank only adds HfO₂ to HfO₂, which should shift nothing, yet its vacuum step lies 0.21 ± 0.05 V from that of the stack with no layer, for an unknown cause. So the zero of these shifts is unsure by about that much, and those from the blank were mostly more negative than the measured ones. This layer's mean shift is negative from the blank and positive from the stack with no layer, so the calculation doesn't show which way it moves a threshold.", "threshold_shift_of_all_cells_V": {"mean": -0.17, "standard_error": 0.089, "cells": 127, "mean_from_the_stack_with_no_layer": 0.041}, "r2SCAN": {"vacuum_step_hafnia_less_silica_eV": -1.909, "slab_gap_eV": 3.591, "highest_filled_state_shares": {"Si": 0.0, "O": 0.93, "Hf": 0.05, "Be": 0.0, "P": 0.01}, "lowest_empty_state_shares": {"Si": 0.0, "O": 0.4, "Hf": 0.6, "Be": 0.0, "P": 0.0}, "threshold_shift_V": -0.307, "largest_force_left_eV_per_angstrom": 0.102, "dopants": {"Be": {"effective_coordination_number": 2.96, "oxygen_bond_angstrom": 1.534, "share_of_its_oxygens_on_Si": 0.17, "share_of_its_oxygens_on_Hf": 0.67}, "P": {"effective_coordination_number": 3.89, "oxygen_bond_angstrom": 1.537, "share_of_its_oxygens_on_Si": 0.38, "share_of_its_oxygens_on_Hf": 0.38}}, "Si_O_Si_bridges": 44, "oxygens_on_one_Si": 8, "O_O_bonds": 0}, "structure_from_the_learned_potentials": {"cell_angstrom": [10.5, 10.5, 28.0], "elements": "Si O Si Si Si O O Si O O Si O O O O O Si O Si O O O O Si O Si Si O O O O Si O O O Si Si Si O O O Si Si Si Si O Si O O O O O O Si O O Si O O O O O O O O O Si O O Si O O Hf Hf O O O O Hf O Hf O O O O O O O Hf O O O O Hf Hf O O O Hf Hf O O Hf Hf O O O Hf O O O O O O O Hf Hf O Hf O O O O O O O O Hf O Hf O Hf Hf O O Hf O Hf O Hf O Hf Hf O Be Be O P P O O O O O O", "tags": "00010100000110000111010101100011010000111011011010101100001101001110101121222121112211121121222212212221221122112221221111221112121121122122111111111111111", "positions_angstrom": [[4.517, 4.554, 6.286], [3.075, 4.313, 6.98], [4.161, 9.939, 6.304], [7.3, 7.828, 12.318], [8.043, 7.101, 6.369], [3.915, 0.399, 10.379], [4.951, 3.144, 5.63], [3.866, 0.668, 8.784], [1.1, 3.578, 8.646], [8.564, 9.489, 8.735], [5.426, 1.963, 6.647], [8.297, 0.267, 11.17], [6.059, 9.882, 11.039], [9.339, 2.092, 8.375], [1.422, 2.11, 6.539], [8.844, 5.83, 5.773], [1.598, 0.598, 7.12], [8.137, 8.08, 10.944], [3.12, 8.926, 13.728], [8.465, 7.514, 16.514], [9.036, 8.365, 6.431], [3.752, 5.67, 11.488], [6.899, 2.22, 7.212], [9.684, 6.355, 13.335], [2.257, 0.732, 8.598], [4.802, 6.749, 10.949], [8.839, 9.456, 10.341], [7.51, 6.721, 7.867], [4.508, 1.939, 8.001], [8.569, 0.456, 6.478], [1.849, 9.147, 12.77], [0.304, 9.189, 12.36], [5.689, 4.797, 7.393], [4.645, 1.248, 15.374], [2.621, 10.382, 6.084], [6.006, 6.187, 8.166], [9.541, 4.578, 6.488], [8.461, 1.982, 6.993], [4.066, 8.164, 10.574], [5.649, 6.121, 9.726], [10.423, 9.361, 10.785], [9.264, 9.726, 7.268], [2.974, 4.546, 12.367], [3.028, 5.956, 14.87], [1.624, 3.633, 7.093], [9.801, 3.47, 10.582], [7.009, 0.087, 12.178], [5.227, 0.574, 5.832], [5.863, 7.132, 12.117], [0.638, 4.596, 6.229], [1.732, 3.998, 11.487], [5.017, 7.252, 7.445], [10.096, 10.412, 13.159], [4.49, 9.617, 11.182], [9.304, 4.631, 8.122], [4.519, 5.859, 5.295], [5.155, 7.275, 5.818], [0.322, 10.137, 7.312], [7.28, 9.241, 13.133], [3.022, 9.818, 15.095], [6.736, 7.377, 5.434], [8.025, 6.664, 13.27], [4.384, 8.617, 5.397], [4.37, 9.854, 7.943], [10.319, 7.698, 12.762], [6.379, 1.366, 12.921], [0.205, 3.691, 11.9], [8.979, 3.137, 5.971], [3.412, 7.434, 14.26], [10.008, 3.449, 9.007], [4.26, 9.591, 12.798], [10.01, 4.969, 12.613], [3.704, 2.948, 21.184], [1.858, 6.231, 18.435], [8.947, 1.537, 20.699], [3.706, 1.575, 22.659], [1.956, 4.066, 20.882], [2.212, 5.281, 13.623], [0.205, 2.951, 21.18], [8.944, 2.016, 17.11], [7.179, 9.301, 16.951], [9.822, 6.23, 14.912], [5.452, 1.537, 20.698], [3.701, 6.835, 22.63], [0.844, 1.12, 14.961], [0.385, 8.005, 19.054], [6.091, 6.485, 16.548], [1.959, 9.322, 20.87], [5.875, 6.319, 18.507], [6.648, 4.181, 14.257], [7.204, 4.396, 22.703], [10.241, 5.678, 18.199], [3.7, 4.393, 22.705], [0.207, 8.205, 21.151], [5.452, 5.544, 22.268], [8.952, 4.062, 20.888], [2.514, 2.651, 16.55], [3.71, 9.631, 22.689], [8.957, 0.281, 22.276], [7.45, 5.666, 15.314], [5.452, 4.063, 20.893], [0.206, 4.396, 22.697], [7.207, 8.202, 21.155], [3.668, 4.17, 17.008], [0.203, 6.835, 22.622], [5.45, 6.79, 20.676], [4.198, 4.85, 15.142], [9.009, 7.289, 18.526], [5.461, 9.32, 20.873], [1.956, 6.795, 20.672], [7.885, 0.015, 15.728], [3.766, 2.546, 19.047], [7.201, 1.577, 22.66], [0.208, 9.633, 22.689], [0.206, 1.576, 22.65], [9.096, 0.83, 18.658], [3.708, 8.203, 21.152], [7.201, 6.836, 22.631], [5.695, 1.966, 18.526], [0.629, 8.222, 16.368], [7.65, 5.493, 18.731], [0.275, 2.299, 12.734], [8.948, 6.792, 20.673], [7.211, 9.632, 22.694], [5.481, 3.27, 17.082], [2.926, 8.061, 18.5], [0.642, 0.434, 18.378], [1.956, 5.544, 22.261], [8.952, 9.425, 18.104], [7.201, 2.949, 21.186], [10.436, 2.787, 19.06], [8.952, 4.002, 18.137], [8.954, 5.543, 22.263], [4.02, 5.598, 18.517], [6.99, 8.006, 18.932], [5.459, 0.281, 22.277], [1.96, 1.539, 20.697], [1.855, 2.19, 18.306], [8.956, 9.32, 20.871], [1.959, 0.281, 22.275], [1.942, 4.262, 18.316], [1.548, 9.246, 17.715], [5.386, 2.739, 14.034], [7.381, 2.852, 19.117], [8.583, 1.359, 15.738], [9.937, 7.43, 15.878], [3.214, 0.225, 17.329], [4.064, 0.005, 16.044], [10.349, 1.313, 13.899], [8.994, 1.859, 14.341], [8.426, 4.428, 16.338], [4.003, 3.372, 12.8], [6.839, 0.362, 18.261], [5.175, 9.504, 16.368], [2.363, 5.984, 16.358]]}, "structure_after_r2SCAN": {"cell_angstrom": [10.5, 10.5, 28.0], "elements": "Si O Si Si Si O O Si O O Si O O O O O Si O Si O O O O Si O Si Si O O O O Si O O O Si Si Si O O O Si Si Si Si O Si O O O O O O Si O O Si O O O O O O O O O Si O O Si O O Hf Hf O O O O Hf O Hf O O O O O O O Hf O O O O Hf Hf O O O Hf Hf O O Hf Hf O O O Hf O O O O O O O Hf Hf O Hf O O O O O O O O Hf O Hf O Hf Hf O O Hf O Hf O Hf O Hf Hf O Be Be O P P O O O O O O", "tags": "00010100000110000111010101100011010000111011011010101100001101001110101121222121112211121121222212212221221122112221221111221112121121122122111111111111111", "positions_angstrom": [[4.517, 4.554, 6.286], [3.075, 4.313, 6.98], [4.161, 9.939, 6.304], [7.504, 7.905, 12.31], [8.043, 7.101, 6.369], [3.97, 0.433, 10.378], [4.951, 3.144, 5.63], [3.866, 0.668, 8.784], [1.1, 3.578, 8.646], [8.564, 9.489, 8.735], [5.426, 1.963, 6.647], [8.497, 0.333, 11.168], [6.209, 10.09, 11.026], [9.339, 2.092, 8.375], [1.422, 2.11, 6.539], [8.844, 5.83, 5.773], [1.598, 0.598, 7.12], [8.311, 8.154, 10.934], [3.352, 8.914, 13.697], [8.767, 7.64, 16.388], [9.036, 8.365, 6.431], [3.894, 5.8, 11.51], [6.899, 2.22, 7.212], [9.949, 6.388, 13.234], [2.257, 0.732, 8.598], [4.983, 6.83, 10.971], [8.993, 9.523, 10.317], [7.51, 6.721, 7.867], [4.508, 1.939, 8.001], [8.569, 0.456, 6.478], [2.081, 9.128, 12.733], [0.55, 9.201, 12.248], [5.689, 4.797, 7.393], [4.772, 1.252, 15.132], [2.621, 10.382, 6.084], [6.006, 6.187, 8.166], [9.541, 4.578, 6.488], [8.461, 1.982, 6.993], [4.302, 8.258, 10.581], [5.742, 6.129, 9.736], [10.604, 9.418, 10.688], [9.264, 9.726, 7.268], [3.161, 4.579, 12.279], [3.319, 5.923, 14.754], [1.624, 3.633, 7.093], [9.887, 3.478, 10.588], [7.203, 0.208, 12.177], [5.227, 0.574, 5.832], [6.084, 7.175, 12.114], [0.638, 4.596, 6.229], [1.912, 4.1, 11.366], [5.017, 7.252, 7.445], [10.363, 10.417, 13.089], [4.668, 9.724, 11.187], [9.304, 4.631, 8.122], [4.519, 5.859, 5.295], [5.155, 7.275, 5.818], [0.322, 10.137, 7.312], [7.441, 9.324, 13.105], [3.294, 9.671, 15.167], [6.736, 7.377, 5.434], [8.292, 6.761, 13.232], [4.384, 8.617, 5.397], [4.37, 9.854, 7.943], [10.583, 7.682, 12.568], [6.643, 1.5, 12.945], [0.412, 3.707, 11.817], [8.979, 3.137, 5.971], [3.694, 7.391, 14.122], [10.008, 3.449, 9.007], [4.471, 9.662, 12.808], [10.208, 4.956, 12.582], [4.071, 3.121, 21.074], [2.194, 6.356, 18.299], [9.314, 1.71, 20.589], [4.073, 1.748, 22.548], [2.324, 4.239, 20.772], [2.416, 5.236, 13.592], [0.572, 3.124, 21.07], [9.324, 2.137, 17.031], [7.547, 9.461, 16.832], [10.138, 6.305, 14.805], [5.82, 1.71, 20.588], [4.069, 7.008, 22.519], [1.372, 1.083, 14.705], [0.745, 8.178, 18.969], [6.378, 6.517, 16.432], [2.326, 9.495, 20.76], [6.236, 6.491, 18.404], [6.942, 4.296, 14.151], [7.572, 4.569, 22.593], [10.592, 5.827, 18.09], [4.068, 4.566, 22.594], [0.574, 8.378, 21.04], [5.82, 5.717, 22.158], [9.32, 4.236, 20.778], [2.784, 2.778, 16.487], [4.077, 9.804, 22.578], [9.324, 0.454, 22.166], [7.753, 5.748, 15.208], [5.819, 4.236, 20.782], [0.574, 4.569, 22.587], [7.574, 8.375, 21.044], [4.019, 4.233, 16.96], [0.571, 7.008, 22.512], [5.817, 6.964, 20.566], [4.487, 4.794, 15.009], [9.383, 7.464, 18.399], [5.829, 9.493, 20.763], [2.324, 6.968, 20.562], [8.186, 0.219, 15.629], [4.162, 2.727, 18.908], [7.569, 1.75, 22.55], [0.576, 9.806, 22.578], [0.573, 1.75, 22.539], [9.484, 0.956, 18.566], [4.076, 8.376, 21.042], [7.569, 7.009, 22.521], [6.078, 2.065, 18.39], [0.944, 8.189, 16.341], [8.002, 5.657, 18.626], [0.626, 2.273, 12.554], [9.316, 6.965, 20.563], [7.578, 9.805, 22.584], [5.784, 3.156, 16.784], [3.271, 8.183, 18.338], [1.014, 0.553, 18.285], [2.323, 5.717, 22.151], [9.352, 9.567, 17.938], [7.569, 3.122, 21.075], [10.789, 2.93, 18.964], [9.303, 4.155, 18.038], [9.321, 5.716, 22.153], [4.419, 5.693, 18.415], [7.367, 8.18, 18.816], [5.826, 0.454, 22.167], [2.327, 1.712, 20.587], [2.202, 2.313, 18.254], [9.324, 9.494, 20.761], [2.327, 0.454, 22.164], [2.302, 4.396, 18.274], [1.895, 9.358, 17.556], [5.591, 2.909, 14.018], [7.694, 3.044, 18.988], [8.949, 1.521, 15.646], [10.237, 7.477, 15.776], [3.56, 0.34, 17.256], [4.352, 0.057, 15.948], [10.767, 1.321, 13.767], [9.498, 1.964, 14.299], [8.744, 4.53, 16.252], [4.239, 3.439, 12.67], [7.256, 0.482, 18.22], [5.538, 9.654, 16.298], [2.749, 6.005, 16.27]]}, "run_times": ["melt and quench of 2 cells with the learned potential PET-MAD, 64 runs (155 atoms): 3,953 to 5,178 s each on 4 vCPUs (AMD EPYC).", "r²SCAN relaxation, 128 runs (155 atoms): 99 to 904 s each on 16 vCPUs (AMD EPYC, Intel Xeon).", "HSE06 single point, 3 runs (155 atoms): 358 to 512 s each on 16 vCPUs (AMD EPYC)."]}